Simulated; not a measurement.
{"formula": "CaSO4", "space_group": "Cmcm", "property": "Seebeck coefficient against doping and temperature", "of": {"carriers": "electrons"}, "method": {"name": "Boltzmann equation at a constant relaxation time, on HSE06's bands with spin–orbit coupling, as our own script fitted them to its levels and r²SCAN's", "program": "The DFT code and BoltzTraP2 26.3.1"}, "notes": ["BoltzTraP2 interpolated the bands from 186 k-points that symmetry leaves distinct, and misses further points near the edges by about 1 meV.", "Each mass is that of one parabolic band with as many electrons and the same conductivity or Seebeck coefficient.", "The values without an axis are for grains of all orientations side by side.", "While one sign of carrier conducts, the coefficient depends on how the relaxation time changes with energy, and not on its length. The second set of values has scattering in proportion to the density of states, which in doped crystals missed measurements by more, nearly always falling short, and sometimes had the wrong sign.", "Doping only moves the Fermi level in the static crystal's bands, which is crude at 10²¹ per cm³. Phonon drag and polarons are left out, and whether the crystal can be so doped or so heated isn't calculated.", "The remaining notes are on the crystal's structure and ground state.", "The gap in r²SCAN is typically 20 to 30% too narrow, by our tests."], "caution": "Some of these results are doubtful; see the notes after them.", "structure": {"cell": {"a": 7.005, "b": 6.203, "c": 7.011}, "sites": [["Ca", "4c", 0, 0.1495, 0.25], ["S", "4c", 0, 0.6531, 0.25], ["O", "8f", 0, 0.2036, 0.5813], ["O", "8g", 0.1702, 0.512, 0.25]], "relaxed_in": "r²SCAN", "starting_structure": "a measured one from the Crystallography Open Database"}, "values": {"net_doping_per_cm3": [1e+18, 1e+19, 1e+20, 1e+21], "seebeck_coefficient_microvolt_per_K": {"300 K": [-407, -216, -69, null], "600 K": [-497, -302, -127, null], "900 K": [-553, -356, -172, null]}, "seebeck_coefficient_with_scattering_by_density_of_states_microvolt_per_K": {"300 K": [-357, -172, -45, null], "600 K": [-448, -254, -88, null], "900 K": [-501, -305, -128, null]}, "seebeck_coefficient_by_axis_microvolt_per_K": {"a": {"300 K": [-407, -217, -70, null], "600 K": [-498, -302, -128, null], "900 K": [-554, -357, -175, null]}, "b": {"300 K": [-407, -216, -70, null], "600 K": [-497, -301, -126, null], "900 K": [-550, -353, -169, null]}, "c": {"300 K": [-407, -216, -69, null], "600 K": [-497, -302, -127, null], "900 K": [-553, -356, -174, null]}}, "conductivity_over_relaxation_time_1e18_per_ohm_m_s": {"300 K": [0.054, 0.54, 5.2, null], "600 K": [0.053, 0.53, 5.1, null], "900 K": [0.051, 0.51, 5.0, null]}, "conductivity_over_relaxation_time_by_axis_1e18_per_ohm_m_s": {"a": {"300 K": [0.059, 0.58, 5.7, null], "600 K": [0.057, 0.57, 5.5, null], "900 K": [0.056, 0.56, 5.5, null]}, "b": {"300 K": [0.052, 0.52, 5.0, null], "600 K": [0.05, 0.5, 4.9, null], "900 K": [0.049, 0.49, 4.7, null]}, "c": {"300 K": [0.052, 0.52, 5.0, null], "600 K": [0.05, 0.5, 4.9, null], "900 K": [0.049, 0.49, 4.8, null]}}, "fermi_level_above_the_conduction_band_bottom_eV": {"300 K": [-0.06, 0.01, 0.15, null], "600 K": [-0.17, -0.04, 0.13, null], "900 K": [-0.3, -0.12, 0.1, null]}, "conductivity_mass_in_electron_masses": {"300 K": [0.52, 0.52, 0.54, null], "600 K": [0.53, 0.54, 0.55, null], "900 K": [0.55, 0.55, 0.56, null]}, "seebeck_mass_in_electron_masses": {"300 K": [0.51, 0.51, 0.51, null], "600 K": [0.52, 0.52, 0.52, null], "900 K": [0.53, 0.53, 0.54, null]}, "highest_power_factor_over_relaxation_time_1e10_W_per_m_K2_s": {"300 K": 3.0, "600 K": 8.3, "900 K": 16}, "doping_at_that_power_factor_per_cm3": {"300 K": 3e+19, "600 K": 5e+20, "900 K": 4e+20}, "seebeck_coefficient_at_that_power_factor_microvolt_per_K": {"300 K": -128, "600 K": -60, "900 K": -95}, "with_a_coefficient_of_at_least_100_microvolt_per_K": {"highest_power_factor_over_relaxation_time_1e10_W_per_m_K2_s": {"600 K": 8.2, "900 K": 16}, "doping_at_that_power_factor_per_cm3": {"600 K": 9e+19, "900 K": 3e+20}, "seebeck_coefficient_at_that_power_factor_microvolt_per_K": {"600 K": -134, "900 K": -102}}, "gap_of_these_bands_eV": 8.09}, "ground_state": {"method": "r²SCAN", "program": "dft", "energy_above_hull_meV_per_atom": 0, "magnetic_order": "none"}, "notes_on_the_results": {"notes": ["The bands are r²SCAN's, corrected by a fit to HSE06's own levels at 54 k-points. Near the edges the fit misses a point that is left out of it by about 2 meV, on average.", "The bands have a gap of 8.09 eV, against a gap of 6.92 eV in r²SCAN with spin–orbit coupling.", "Within 0.3 eV of their bottom, the conduction bands have minima at Γ (one valley).", "A null Seebeck coefficient at one doping is where the Fermi level would lie over 0.5 eV beyond the gap, which wasn't calculated.", "The highest power factor is sought among the dopings of 10¹⁷ to 10²¹ per cm³ that give the coefficient the carriers' own sign, and leave the Fermi level within 0.5 eV of the gap. At 600 and 900 K its coefficient is under 100 μV/K in size, so the carriers' own conduction of heat would leave a poor thermoelectric."], "on_the_method": {"known_error": "In our only tests with gaps over 1 eV in r²SCAN, on three oxides and TiCoSb, whose gaps reach 2.2 eV, it fell short of all 14 measured coefficients, typically by a third."}}, "run_times": {"this_property": ["r²SCAN+SOC single point with band energies, 4 runs (12 atoms, 72 k-points): from 8 s (bands at 12 k-points) to 22 s (bands at 142 k-points) on 16 vCPUs (AMD EPYC), summing to 54 s.", "Gaussian-process model of a hybrid's correction to the bands, 3 runs: 2 s each on 4 vCPUs, summing to 6 s.", "HSE06+SOC single point with band energies, 2 runs (12 atoms, 32 k-points, light settings): 71 s (bands at 19 k-points) and 76 s (bands at 23 k-points) on 16 vCPUs (AMD EPYC).", "BoltzTraP2, band interpolation and Boltzmann transport (12 atoms, 9 bands, 186 irreducible k-points): 5 s on 4 vCPUs (AMD EPYC).", "BoltzTraP2, band interpolation and search for valleys (12 atoms, 9 bands, 186 irreducible k-points): 2 s on 4 vCPUs (Intel Xeon).", "Together these used 54 vCPU-minutes."]}}